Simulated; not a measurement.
{"formula": "AgFeO2", "space_group": "R-3m", "property": "band gap", "method": {"name": "HSE06, without phonons or spin–orbit coupling", "program": "dft", "known_error": "In our tests on 44 magnetic insulators of 3d metals, HSE06 missed the measured gap, mostly an edge of absorption, by 0.7 eV on average, and was usually too wide."}, "notes": ["Whether the gap is direct is judged in the zone of the magnetic cell, which is 4 times as large as the crystal's primitive cell and folds its bands.", "The remaining notes are on the crystal's structure and ground state.", "r²SCAN+U can choose the wrong magnetic order, or give one to a crystal that really has none."], "caution": "The crystal's structure or ground state is in some doubt; see the notes after the results.", "structure": {"cell": {"a": 3.043, "c": 18.672}, "sites": [["Ag", "3a", 0, 0, 0], ["Fe", "3b", 0, 0, 0.5], ["O", "6c", 0, 0, 0.1118]], "relaxed_in": "r²SCAN+U (U = 2.5 eV on Fe)", "starting_structure": "a measured one from the Crystallography Open Database"}, "values": {"band_gap_eV": 2.39, "gap_type": "indirect", "least_direct_gap_eV": 2.74, "sizes_of_the_largest_moments_within_atomic_spheres_μB": {"Fe": 4.05, "O": 0.28}}, "measured": ["Measured: optical gap 1.82 eV (3-layer polytype, powder, diffuse reflectance)."], "ground_state": {"method": "r²SCAN+U", "program": "dft", "energy_above_hull_meV_per_atom": 0, "band_gap_eV": 1.57, "magnetic_order": "antiferromagnetic"}, "notes_on_the_results": {"notes": ["The remaining notes are on the crystal's structure and ground state.", "In its magnetic order, a distortion strains the crystal by up to 0.2%, which is averaged out in the structure that is given."]}, "run_times": {"this_property": ["HSE06 single point with band energies (16 atoms, 48 k-points, bands at 8 k-points, spin-polarised): 58 s on 16 vCPUs (AMD EPYC)."]}}